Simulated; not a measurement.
{"formula": "NaFeGe2O6", "space_group": "C2/c", "property": "lattice thermal conductivity", "of": {"temperature_K": 300}, "method": {"name": "the phonons' Boltzmann equation with three-phonon, four-phonon and isotope scattering but none by spins, and wave-like tunnelling between branches, on forces from r²SCAN+U", "program": "The DFT code, phono3py 4.13 and FourPhonon 1.3, with our own scripts for the force constants", "known_error": "In our test of r²SCAN near 300 K on 44 crystals that are bonded in three dimensions, it lay typically 13% above single crystals' measured values and 50% above polycrystals', and one in ten was off by a factor of 2. None of those was a metal or a magnet, or held hydrogen."}, "notes": ["The crystal is taken as perfectly ordered, and any mixing of its elements on one kind of site, as in a solid solution, would usually lower the conductivity, and greatly if their masses differ widely.", "The conductivity is a mean over directions, for the perfect lattice as it is at 0 K, whether or not that survives to this temperature.", "The force constants were fitted to the forces in 36 randomly displaced supercells, with Born charges found by perturbation theory with PBEsol+U, on the crystal as relaxed in that, with a U of 3.5 eV on Fe.", "The forces are those of the antiferromagnetic state that was calculated, at 0 K. Heat that the spins carry is left out, and so is their scattering of phonons. That scattering would lower the lattice's part, above all where the spins are disordered. In our test at 300 K, MnF₂, MnO and MnTe, and NiO and Fe₂O₃ with a U, came out at 0.7 to 1.4 times their measured conductivities, but Cr₂O₃ at 3.4 times.", "The strongest bonds set the cubic forces' share, which says little of a loosely held atom.", "The carriers' medians are weighted by the heat that each mode carries, and that of the free path needn't be the product of the other two. These medians follow whichever modes still carry the heat, so more scattering can raise them.", "Branches are counted from the lowest at each wavevector.", "The phonons' mesh has 350 wavevectors, and a listed mode's share of the heat is that of all its equivalent wavevectors together. The modes nearest Γ also stand for the longer waves that the mesh misses, so their shares, and those of the lowest frequencies, depend on the mesh. The four-phonon rates are sampled at random, so the lifetime and share of a mode that is scattered mostly that way can be far off.", "Tunnelling between branches is in the conductivity, and is left out of the shares of the heat and of the medians.", "An element's sites are numbered in the order in which the structure lists them.", "The heat capacity and the diffusivity too are the vibrations' alone.", "Wavevectors q are in the reciprocal axes of the conventional cell.", "The remaining notes are on the crystal's structure and ground state.", "In our tests on oxides, the gap in r²SCAN with a U missed measured ones by 0.5 eV on average, and was about as often too wide as too narrow.", "r²SCAN+U can choose the wrong magnetic order, or give one to a crystal that really has none."], "values": {"conductivity_W_per_m_K": 3.5, "conductivity_by_axis_W_per_m_K": {"a": 3.0, "b": 3.1, "c": 4.4}, "isotopically_pure_conductivity_W_per_m_K": 3.5, "conductivity_in_100_nm_grains_W_per_m_K": 2.8, "conductivity_by_axis_within_one_100_nm_grain_W_per_m_K": {"a": 2.3, "b": 2.5, "c": 3.7}, "frequency_below_which_heat_is_carried_in_100_nm_grains_cm-1": {"50%": 77, "90%": 246}, "percent_of_heat_by_the_lowest_three_branches_in_100_nm_grains": 62, "lattice_thermal_diffusivity_mm2_per_s": 1.3, "isochoric_heat_capacity_MJ_per_m3_K": 2.62, "heat_carriers": {"median_free_path_nm": 20, "median_speed_km_per_s": 3.2, "median_lifetime_ps": 5.3, "percent_of_heat_capacity_that_carries_half_the_heat": 0.76}, "frequency_below_which_heat_is_carried_cm-1": {"50%": 64, "90%": 206}, "percent_of_heat_by_frequency_cm-1": {"0 to 50": 36, "50 to 100": 35, "100 to 150": 11, "150 to 200": 7, "200 to 250": 3, "250 to 300": 2, "300 to 350": 1, "over 350": 4}, "percent_of_heat_by_branch": {"1": 20, "2": 32, "3": 18, "4": 2, "5": 3, "6": 2, "7 to 60": 22}, "modes_that_carry_the_most_heat": [{"branch": 2, "at": "q = (1/5, 1/5, 0)", "equivalent_wavevectors": 4, "frequency_cm-1": 34, "speed_km_per_s": 3.2, "lifetime_ps": 36, "percent_of_heat": 3.8}, {"branch": 2, "at": "q = (0, 0, 1/7)", "equivalent_wavevectors": 2, "frequency_cm-1": 31, "speed_km_per_s": 3.3, "lifetime_ps": 43, "percent_of_heat": 3.4}, {"branch": 2, "at": "q = (0, 1/5, 0)", "equivalent_wavevectors": 2, "frequency_cm-1": 28, "speed_km_per_s": 3.7, "lifetime_ps": 33, "percent_of_heat": 2.8}, {"branch": 3, "at": "q = (1/5, 0, 0)", "equivalent_wavevectors": 2, "frequency_cm-1": 45, "speed_km_per_s": 6.3, "lifetime_ps": 12, "percent_of_heat": 2.6}, {"branch": 3, "at": "q = (0, 1/5, 0)", "equivalent_wavevectors": 2, "frequency_cm-1": 42, "speed_km_per_s": 5.6, "lifetime_ps": 13, "percent_of_heat": 2.5}, {"branch": 2, "at": "q = (1/5, 0, −1/7)", "equivalent_wavevectors": 2, "frequency_cm-1": 34, "speed_km_per_s": 4.2, "lifetime_ps": 19, "percent_of_heat": 2.2}, {"branch": 2, "at": "q = (1/5, 0, 0)", "equivalent_wavevectors": 2, "frequency_cm-1": 26, "speed_km_per_s": 3.5, "lifetime_ps": 31, "percent_of_heat": 2.0}, {"branch": 3, "at": "q = (0, 1/5, 1/7)", "equivalent_wavevectors": 4, "frequency_cm-1": 71, "speed_km_per_s": 5.5, "lifetime_ps": 5.5, "percent_of_heat": 1.9}], "heat_capacity_weighted_anharmonic_linewidth_percent_of_frequency": 3.0, "cubic_forces_at_classical_thermal_displacements_percent_of_harmonic": 15, "four_phonon_percent_of_heat_carrying_phonons_scattering": 15, "tunnelling_percent_of_conductivity": 16}, "structure": {"cell": {"a": 10.042, "b": 8.911, "c": 5.522, "beta": 107.65}, "sites": [["Na", "4e", 0, 0.1994, 0.25], ["Fe", "4e", 0, 0.5969, 0.25], ["Ge", "8f", 0.2121, 0.0938, 0.7698], ["O", "8f", 0.1053, 0.4187, 0.1308], ["O", "8f", 0.1382, 0.0078, 0.985], ["O", "8f", 0.1426, 0.2713, 0.6973]], "relaxed_in": "r²SCAN+U (U = 2.5 eV on Fe)", "starting_structure": "a calculated one from the Materials Project"}, "ground_state": {"method": "r²SCAN+U", "program": "dft", "energy_above_hull_meV_per_atom": 0, "magnetic_order": "antiferromagnetic"}, "notes_on_the_results": {"notes": ["The conductivity would be 17% higher without four-phonon scattering, and 1% lower in the relaxation-time approximation.", "Our own correction for the longest sound waves, which phono3py's mesh samples poorly, gives 13% of the conductivity.", "The grains' walls are taken to scatter every phonon. The conductivity in grains includes 0.57 W/(m K) of tunnelling, which was calculated again with the walls' scattering added to the modes' widths. The values by axis within one grain include tunnelling.", "Tunnelling isn't calculated again for the mean values without four-phonon scattering and with one isotope of each element, but is held at 0.57 W/(m K).", "By the fitted force constants, the lowest optical mode at Γ is 89 cm⁻¹, with 68% of its kinetic energy on O (60% on O2) and 29% on Ge; and the lowest mode of the waves that double the cell, at the zone-boundary point q = (1, 0, 0), is 39 cm⁻¹, with 58% of its kinetic energy on O (44% on O2), 21% on Ge and 11% on Na. Under 40 cm⁻¹ the fit can be off by tens of cm⁻¹, and can hide a weak instability. A mode can be low because its atoms are heavy, so these shares needn't show which atom is held most loosely.", "A separate calculation of its harmonic spectrum, by frozen waves, found no imaginary mode at its own wavevectors."]}, "run_times": {"this_property": ["Drawing of randomly displaced supercells: 5 s on 4 vCPUs (AMD EPYC).", "r²SCAN+U single point, 40 runs (spin-polarised): from 20 s (120 atoms, 2 k-points) to 1.8 min (200 atoms, 4 k-points) on 16 vCPUs (AMD EPYC), summing to 33 min.", "PBEsol+U single point, 2 runs (40 atoms, spin-polarised): 13 s (24 k-points) and 30 s (84 k-points) on 16 vCPUs (AMD EPYC).", "PBEsol+U relaxation (40 atoms, 24 k-points, spin-polarised, 7 steps): 25 s on 16 vCPUs (AMD EPYC).", "PBEsol+U single point with band energies, 2 runs (40 atoms, 84 k-points, spin-polarised): 40 s (bands at 32 k-points) and 62 s (bands at 60 k-points) on 16 vCPUs (AMD EPYC).", "PBEsol+U DFPT permittivity and Born charges with their ground state (40 atoms, 45 k-points, further k-points of its own for the field's response, spin-polarised): 2.4 min on 16 vCPUs (AMD EPYC).", "phono3py and FourPhonon, phonon Boltzmann transport with three-phonon scattering and randomly sampled four-phonon processes, after a fit of force constants to given forces (20 atoms, 350 three-phonon q-points): 5.2 min on 16 vCPUs (Intel Xeon).", "Together these used 12 vCPU-hours."]}}